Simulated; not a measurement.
{"formula": "PdAg2Zn9", "space_group": "P-1", "property": "Bader charges", "method": {"name": "r²SCAN, with Bader's analysis of the density", "program": "our DFT code", "known_error": "In our tests on over 100 crystals, our DFT code's and VASP's mean charges of an element differed by 0.01 e in the median, and by about 0.3 e at most, in perchlorates, where our DFT code's match a calculation with all the electrons."}, "notes": ["Sites are numbered by element in the order of the structure's list, and are given only where an element's atoms differ by 0.05 e or more.", "A Bader charge is not an oxidation state: in a salt it's usually smaller, and in an alloy it also counts how the atoms share the space.", "Our own script averages the atoms' charges, and gives any maximum of the density on a bond between two like atoms of a non-metal or metalloid to those atoms.", "Electrons between the atoms, as in an electride, count as an atom's unless the density has a maximum there."], "values": {"mean_charges_e": {"Pd": -0.6, "Ag": -0.34, "Zn": 0.14}, "charges_of_unlike_sites_e": {"Zn1": 0.2, "Zn2": 0.16, "Zn3": 0.08, "Zn4": 0.17, "Zn5": 0.13}, "mean_basin_volumes_Å3": {"Pd": 17.6, "Ag": 17.4, "Zn": 13.5}}, "structure": {"cell": {"a": 4.775, "b": 5.496, "c": 6.822, "alpha": 91.34, "beta": 103.09, "gamma": 90.02}, "sites": [["Pd", "1a", 0, 0, 0], ["Ag", "2i", 0.2932, 0.7442, 0.3443], ["Zn", "1c", 0, 0.5, 0], ["Zn", "2i", 0.2165, 0.004, 0.6734], ["Zn", "2i", 0.2155, 0.5012, 0.6698], ["Zn", "2i", 0.2692, 0.2441, 0.3263], ["Zn", "2i", 0.5009, 0.7535, -0.001]], "relaxed_in": "r²SCAN", "starting_structure": "a calculated one from the Alexandria database"}, "ground_state": {"method": "r²SCAN", "program": "our DFT code", "energy_above_hull_meV_per_atom": 35, "magnetic_order": "none"}, "run_times": {"this_property": ["Our DFT code, r²SCAN single point with Bader charges (12 atoms, 528 k-points): 31 s on 16 vCPUs (AMD EPYC)."]}}